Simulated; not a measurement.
{"material": "amorphous SiO₂/largely crystalline HfO₂ with an oxide layer of 50% Eu and 50% Rb", "family": "dipole layers between amorphous silica and largely crystalline hafnia", "design": {"dopant": "Eu", "codopant": "Rb", "share": 50}, "added_cations_1e14_per_cm2": {"Eu": 3.63, "Rb": 3.63}, "method": "Learned potentials made this structure. NEP89 quenched the two films, and PET-MAD relaxed them, and then, with every mass set to 25 u, melted the middle of the stack at 5000 K, held it at 3200 K for 4.5 ps, cooled it to 1400 K in 9 ps and then to 100 K, and relaxed it. r²SCAN in VASP at 420 eV (PAW, Γ point, dipole correction) then relaxed it for up to 12 steps, towards 0.12 eV/Å. Atoms tagged 0 stayed where the potentials put them, and those tagged 2 moved as one body. A threshold shift is the vacuum step of a blank, which is the same stack with a layer of HfO₂, less this stack's. The learned potential is poor for open 4f shells, so it melted Y in place of Eu, and only the DFT relaxation tells the two apart. There Eu is trivalent, with its 4f electrons held in the core, so their levels are left out of the gap. Our DFT code has no PAW file of Eu, Gd or Yb with 4f in the core, so VASP calculated these cells. The undoped ones are our DFT code's.", "check_against_measurements": "This method missed its check: for six elements, differences between mean shifts were 0.32 V off, where 0.25 was allowed and predicting no change gives 0.44. That supports a large change's direction, and not its size. The other quantities are unchecked. No measured shift was compared for Eu. No measured shift was compared for Rb.", "limits": "There is no silicon channel, gate metal or fixed charge, and the layer was put at the interface by hand. The potentials have no explicit long-range electrostatics. PET-MAD's energies favour large dipoles more than r²SCAN's do, so it probably exaggerates differences between layers. The slab's free faces can set its gap. The melt's height is fixed by an assumed volume for each oxide, which the added thickness mostly repeats.", "note": "This is one small glass. Its step scatters from glass to glass by 0.6 to 1.2 V, depending on the layer, so only the mean of many is a prediction. A state's shares are of its weight inside VASP's PAW spheres, and another division would give other shares.", "zero_of_the_shifts": "The blank only adds HfO₂ to HfO₂, which should shift nothing, yet its vacuum step lies 0.26 ± 0.05 V from that of the stack with no layer, for an unknown cause. So the zero of these shifts is unsure by about that much, and those from the blank were mostly more negative than the measured ones.", "threshold_shift_of_all_cells_V": {"mean": -1.35, "standard_error": 0.097, "cells": 124, "mean_from_the_stack_with_no_layer": -1.085}, "r2SCAN": {"vacuum_step_hafnia_less_silica_eV": -0.778, "slab_gap_eV": 3.826, "highest_filled_state_shares": {"O": 0.97, "Si": 0.02, "Hf": 0.0, "Eu": 0.0, "Rb": 0.0}, "lowest_empty_state_shares": {"O": 0.29, "Si": 0.04, "Hf": 0.32, "Eu": 0.31, "Rb": 0.04}, "threshold_shift_V": -1.047, "largest_force_left_eV_per_angstrom": 0.303, "dopants": {"Eu": {"effective_coordination_number": 4.66, "oxygen_bond_angstrom": 2.261, "share_of_its_oxygens_on_Si": 0.47, "share_of_its_oxygens_on_Hf": 0.53}, "Rb": {"effective_coordination_number": 5.19, "oxygen_bond_angstrom": 2.987, "share_of_its_oxygens_on_Si": 0.44, "share_of_its_oxygens_on_Hf": 0.6}}, "Si_O_Si_bridges": 44, "oxygens_on_one_Si": 8, "O_O_bonds": 0}, "structure_from_the_learned_potentials": {"cell_angstrom": [10.5, 10.5, 29.0], "elements": "O Si O O O O O O Si Si O O O Si O O O Si O O Si O O O Si Si O Si Si Si Si O O O O O O Si Si O Si O Si O O O O O Si Si O O O Si O O O Si O O Si O Si O O Si Si O O O O O Hf O O O Hf O O O O O O O O O Hf O Hf O O O O O O O Hf O O O O O Hf O Hf O O O Hf O Hf Hf Hf O O O Hf O Hf Hf O O O Hf Hf O Hf O Hf O O Hf O O O Hf O Hf Hf Hf O Hf O O O Eu Eu Rb O O O O Rb O Eu Rb O O Rb Eu", "tags": "1100001100011111010100011011000110001000100101011100010010010101011010002121112222112222121221221112211112122222121211112112212221221111121221111111111111111111", "positions_angstrom": [[0.982, 3.371, 12.795], [0.884, 1.016, 9.183], [7.84, 9.416, 5.538], [8.157, 5.403, 7.327], [1.144, 0.239, 5.785], [3.814, 4.537, 5.525], [6.944, 9.198, 10.365], [6.508, 1.009, 9.659], [5.002, 1.686, 6.06], [2.759, 5.348, 6.488], [5.724, 2.92, 5.314], [3.216, 9.618, 11.813], [4.422, 9.83, 9.603], [2.993, 9.268, 10.165], [7.195, 5.863, 11.406], [5.197, 5.905, 9.889], [7.448, 3.324, 8.836], [8.717, 5.335, 11.297], [1.737, 1.59, 7.907], [2.593, 7.784, 10.014], [8.158, 5.497, 5.7], [0.932, 2.723, 5.587], [3.029, 6.828, 5.906], [9.182, 4.978, 9.754], [9.961, 8.104, 11.613], [9.995, 9.21, 8.59], [9.926, 8.519, 10.049], [1.502, 2.212, 11.838], [6.322, 9.556, 6.104], [4.019, 7.942, 6.522], [8.679, 4.283, 8.378], [5.157, 7.173, 12.444], [9.848, 6.468, 11.742], [1.177, 5.092, 6.387], [6.14, 9.698, 7.722], [0.122, 8.522, 5.542], [1.352, 0.795, 12.647], [4.744, 5.787, 8.384], [5.435, 4.437, 5.769], [9.903, 0.354, 8.64], [5.568, 5.978, 11.47], [5.652, 0.36, 5.444], [0.051, 3.935, 6.165], [5.495, 2.25, 12.468], [9.838, 3.474, 7.559], [5.072, 3.155, 9.939], [8.956, 8.503, 7.578], [1.831, 10.406, 9.876], [1.91, 9.781, 12.817], [6.118, 2.401, 8.964], [4.578, 7.365, 7.959], [5.369, 8.294, 5.69], [9.338, 4.465, 5.211], [7.669, 9.842, 11.722], [8.583, 6.984, 5.3], [2.973, 9.179, 6.431], [0.717, 2.135, 10.371], [1.333, 9.26, 6.388], [5.412, 1.902, 7.606], [3.053, 2.592, 11.482], [9.041, 8.372, 5.956], [8.573, 0.663, 11.616], [1.845, 1.586, 6.287], [8.617, 8.64, 12.329], [5.596, 4.886, 7.331], [4.583, 3.113, 11.508], [5.989, 10.002, 9.307], [3.397, 1.702, 5.878], [0.73, 8.704, 12.44], [3.217, 5.222, 8.071], [0.969, 8.95, 7.945], [6.674, 5.241, 5.07], [6.43, 7.654, 23.503], [2.662, 9.499, 14.203], [10.386, 5.915, 23.877], [6.859, 5.333, 16.386], [10.46, 7.476, 19.704], [9.233, 2.066, 20.374], [2.328, 9.411, 23.924], [5.133, 9.402, 23.873], [2.646, 4.156, 22.1], [10.427, 4.167, 21.914], [3.943, 9.378, 20.311], [8.435, 2.728, 14.671], [2.329, 5.905, 23.918], [7.902, 0.657, 22.112], [6.428, 0.654, 23.5], [7.574, 9.407, 23.93], [9.121, 3.967, 19.658], [10.433, 0.658, 21.917], [8.997, 4.795, 17.806], [10.378, 2.418, 23.868], [2.652, 0.656, 22.109], [0.489, 5.825, 15.478], [5.183, 7.648, 21.915], [7.905, 7.661, 22.119], [6.052, 9.69, 17.214], [7.569, 2.848, 18.768], [4.536, 0.829, 17.63], [5.176, 4.153, 21.907], [2.322, 2.41, 23.919], [2.234, 1.427, 16.01], [8.067, 0.882, 19.015], [9.207, 9.611, 20.11], [4.175, 1.263, 15.758], [10.435, 7.672, 21.924], [0.565, 3.576, 19.175], [7.899, 4.162, 22.107], [3.767, 5.905, 22.39], [7.57, 2.407, 23.918], [9.017, 5.911, 22.403], [1.179, 4.159, 23.497], [7.741, 6.603, 17.564], [5.182, 0.65, 21.912], [2.202, 0.972, 19.015], [5.132, 5.898, 23.869], [4.906, 7.56, 19.72], [6.276, 10.455, 19.27], [4.264, 0.732, 19.624], [0.426, 5.251, 17.31], [5.127, 2.406, 23.866], [1.246, 8.972, 19.628], [4.69, 8.342, 17.92], [1.184, 7.661, 23.507], [1.179, 0.66, 23.502], [3.798, 5.906, 20.157], [3.768, 9.406, 22.396], [7.574, 5.904, 23.928], [9.012, 2.411, 22.394], [6.646, 6.852, 19.182], [10.384, 9.419, 23.888], [3.763, 2.407, 22.389], [3.719, 2.635, 20.232], [5.33, 2.772, 15.632], [7.368, 8.334, 16.659], [1.243, 2.187, 17.522], [1.323, 6.077, 19.106], [6.424, 4.155, 23.495], [0.504, 0.233, 19.929], [9.021, 9.411, 22.408], [2.653, 7.659, 22.112], [2.54, 4.352, 19.634], [10.182, 0.916, 18.19], [9.165, 5.901, 20.312], [6.58, 10.17, 12.874], [4.804, 9.09, 13.321], [10.167, 4.098, 14.278], [9.16, 9.94, 15.102], [8.806, 4.095, 12.31], [9.802, 7.206, 17.828], [5.158, 10.037, 15.391], [7.534, 0.706, 17.092], [4.397, 5.274, 15.032], [2.51, 3.997, 17.705], [7.314, 3.175, 16.512], [2.102, 8.842, 16.894], [0.147, 3.379, 16.377], [4.729, 4.672, 12.047], [1.717, 5.36, 10.418], [7.614, 2.207, 12.73]]}, "structure_after_r2SCAN": {"cell_angstrom": [10.5, 10.5, 29.0], "elements": "O Si O O O O O O Si Si O O O Si O O O Si O O Si O O O Si Si O Si Si Si Si O O O O O O Si Si O Si O Si O O O O O Si Si O O O Si O O O Si O O Si O Si O O Si Si O O O O O Hf O O O Hf O O O O O O O O O Hf O Hf O O O O O O O Hf O O O O O Hf O Hf O O O Hf O Hf Hf Hf O O O Hf O Hf Hf O O O Hf Hf O Hf O Hf O O Hf O O O Hf O Hf Hf Hf O Hf O O O Eu Eu Rb O O O O Rb O Eu Rb O O Rb Eu", "tags": "1100001100011111010100011011000110001000100101011100010010010101011010002121112222112222121221221112211112122222121211112112212221221111121221111111111111111111", "positions_angstrom": [[0.874, 3.342, 12.823], [0.857, 1.036, 9.168], [7.84, 9.416, 5.538], [8.157, 5.403, 7.327], [1.144, 0.239, 5.785], [3.814, 4.537, 5.525], [6.859, 9.123, 10.37], [6.561, 0.984, 9.644], [5.002, 1.686, 6.06], [2.759, 5.348, 6.488], [5.724, 2.92, 5.314], [3.122, 9.526, 11.747], [4.395, 9.878, 9.581], [2.961, 9.271, 10.087], [7.253, 5.909, 11.318], [5.153, 5.793, 9.901], [7.448, 3.324, 8.836], [8.73, 5.239, 11.305], [1.737, 1.59, 7.907], [2.582, 7.792, 9.86], [8.158, 5.497, 5.7], [0.932, 2.723, 5.587], [3.029, 6.828, 5.906], [9.218, 4.918, 9.761], [9.963, 7.991, 11.581], [9.995, 9.21, 8.59], [9.925, 8.473, 10.034], [1.404, 2.267, 11.785], [6.322, 9.556, 6.104], [4.019, 7.942, 6.522], [8.679, 4.283, 8.378], [5.088, 6.991, 12.384], [9.897, 6.354, 11.732], [1.177, 5.092, 6.387], [6.14, 9.698, 7.722], [0.122, 8.522, 5.542], [1.303, 0.811, 12.515], [4.744, 5.787, 8.384], [5.435, 4.437, 5.769], [9.903, 0.354, 8.64], [5.625, 5.818, 11.456], [5.652, 0.36, 5.444], [0.051, 3.935, 6.165], [5.206, 1.839, 12.291], [9.838, 3.474, 7.559], [5.034, 3.065, 9.895], [8.956, 8.503, 7.578], [1.813, 10.433, 9.859], [1.825, 9.807, 12.715], [6.135, 2.374, 8.949], [4.578, 7.365, 7.959], [5.369, 8.294, 5.69], [9.338, 4.465, 5.211], [7.682, 9.672, 11.709], [8.583, 6.984, 5.3], [2.973, 9.179, 6.431], [0.626, 2.166, 10.326], [1.333, 9.26, 6.388], [5.412, 1.902, 7.606], [2.908, 2.775, 11.391], [9.041, 8.372, 5.956], [8.6, 0.467, 11.55], [1.845, 1.586, 6.287], [8.578, 8.433, 12.286], [5.596, 4.886, 7.331], [4.506, 2.963, 11.443], [5.972, 9.992, 9.304], [3.397, 1.702, 5.878], [0.689, 8.661, 12.431], [3.217, 5.222, 8.071], [0.969, 8.95, 7.945], [6.674, 5.241, 5.07], [5.752, 6.755, 23.504], [2.594, 9.643, 14.123], [9.709, 5.017, 23.878], [6.082, 4.522, 16.492], [9.764, 6.666, 19.766], [8.553, 1.195, 20.374], [1.65, 8.513, 23.925], [4.455, 8.504, 23.874], [1.969, 3.258, 22.101], [9.75, 3.269, 21.914], [3.266, 8.488, 20.311], [7.914, 2.335, 14.598], [1.651, 5.007, 23.919], [7.225, -0.241, 22.114], [5.751, -0.244, 23.501], [6.897, 8.509, 23.931], [8.406, 3.112, 19.678], [9.756, -0.24, 21.918], [8.298, 3.949, 17.828], [9.701, 1.52, 23.868], [1.975, -0.242, 22.11], [0.141, 5.184, 15.727], [4.506, 6.75, 21.916], [7.228, 6.763, 22.12], [5.403, 8.814, 17.272], [6.876, 2.011, 18.756], [3.723, -0.248, 17.631], [4.498, 3.255, 21.908], [1.645, 1.512, 23.92], [1.461, 0.518, 16.13], [7.351, 0.094, 19.001], [8.547, 8.666, 20.155], [3.391, 0.28, 15.748], [9.758, 6.774, 21.925], [-0.153, 2.787, 19.188], [7.222, 3.264, 22.108], [3.089, 5.007, 22.391], [6.892, 1.509, 23.92], [8.34, 5.013, 22.404], [0.501, 3.261, 23.498], [7.043, 5.735, 17.659], [4.504, -0.249, 21.913], [1.452, 0.179, 19.103], [4.454, 5.0, 23.87], [4.211, 6.674, 19.74], [5.582, 9.658, 19.275], [3.543, -0.159, 19.625], [-0.235, 4.467, 17.488], [4.45, 1.508, 23.867], [0.551, 8.136, 19.551], [4.042, 7.42, 17.923], [0.507, 6.763, 23.508], [0.502, -0.238, 23.502], [3.135, 5.005, 20.172], [3.091, 8.508, 22.396], [6.897, 5.006, 23.929], [8.335, 1.513, 22.394], [5.975, 6.011, 19.276], [9.707, 8.521, 23.889], [3.086, 1.509, 22.39], [3.053, 1.737, 20.263], [4.521, 1.816, 15.608], [6.767, 7.487, 16.789], [0.537, 1.377, 17.588], [0.655, 5.238, 19.227], [5.747, 3.257, 23.496], [-0.226, -0.625, 19.92], [8.344, 8.513, 22.408], [1.976, 6.76, 22.113], [1.871, 3.468, 19.717], [9.459, 0.083, 18.194], [8.483, 5.029, 20.326], [6.652, 10.02, 12.919], [4.783, 8.944, 13.201], [9.831, 3.607, 14.358], [8.584, 9.269, 15.268], [8.646, 3.968, 12.284], [9.121, 6.317, 17.912], [4.742, 9.22, 15.426], [6.841, -0.12, 17.098], [3.555, 4.411, 15.242], [1.896, 3.092, 17.825], [6.581, 2.364, 16.421], [1.447, 7.88, 16.904], [-0.412, 2.667, 16.42], [5.001, 4.418, 12.076], [1.732, 5.379, 10.373], [7.368, 1.978, 12.546]]}, "run_times": ["melt and quench of 2 cells with the learned potential PET-MAD, 64 runs (160 atoms): 1,997 to 6,272 s each on 4 vCPUs (AMD EPYC, Intel Xeon).", "r²SCAN relaxation in VASP, 124 runs (160 atoms): 859 to 5,820 s each on 16 vCPUs (AMD EPYC, Intel Xeon).", "HSE06 single point in VASP, 4 runs (160 atoms): 1,174 to 1,704 s each on 16 vCPUs (AMD EPYC).", "r²SCAN relaxation in VASP, with no result as it passed its time limit: 24,004 s on 16 vCPUs (AMD EPYC)."]}